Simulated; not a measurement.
{"formula": "La2NiRu", "space_group": "Amm2", "property": "electric field gradients and quadrupole couplings", "method": {"name": "r²SCAN", "program": "our DFT code", "known_error": "In our tests on 74 crystals, 83 quadrupole couplings of various elements lay typically 10% from the measured ones, and within 25% four times in five, though small ones can be far off."}, "notes": ["The gradients are for atoms at rest. Vzz is the tensor's principal value of largest size. A coupling is the size of eQVzz/h, for the isotope's tabulated quadrupole moment Q (Stone, IAEA, INDC(NDS)-0833, 2021). A site's number counts its element's sites in the structure's order.", "The gradient at Ni is less sure than the known error says. In our repeats of gradients over 0.3 × 10²¹ V/m² that passed our other checks, our DFT code's and VASP's sizes differed by over a quarter at 17 of 48 sites of Ni and 12 of 44 of Ir, against 4% of all others."], "caution": "Some of these results are doubtful; see the notes after them.", "structure": {"cell": {"a": 4.026, "b": 3.986, "c": 11.518}, "sites": [["La", "2a", 0, 0, 0], ["La", "2b", 0.5, 0, 0.2756], ["Ni", "2a", 0, 0, 0.7061], ["Ru", "2b", 0.5, 0, 0.5645]], "relaxed_in": "r²SCAN", "starting_structure": "a calculated one from the Open Quantum Materials Database"}, "values": {"sites": {"La1": {"Vzz_1e21_V_per_m2": -5.77, "asymmetry": 0.83, "Vzz_axis": "along c", "isotope": "139La", "quadrupole_coupling_size_MHz": 28.7, "highest_NQR_line_MHz": 5.7}, "La2": {"Vzz_1e21_V_per_m2": 6.44, "asymmetry": 0.02, "Vzz_axis": "along a", "isotope": "139La", "quadrupole_coupling_size_MHz": 32.1, "highest_NQR_line_MHz": 6.87}, "Ni": {"Vzz_1e21_V_per_m2": 4.52, "asymmetry": 0.11, "isotope": "61Ni", "quadrupole_coupling_size_MHz": 17.7, "highest_NQR_line_MHz": 8.87}, "Ru": {"Vzz_1e21_V_per_m2": 3.67, "asymmetry": 0.54, "isotope": "101Ru", "quadrupole_coupling_size_MHz": 40.8, "highest_NQR_line_MHz": 11.6}}}, "ground_state": {"method": "r²SCAN", "program": "our DFT code", "energy_above_hull_meV_per_atom": 62, "magnetic_order": "none"}, "notes_on_the_results": {"notes": ["At Ni and Ru, a coarser mesh of k-points may change the gradient by up to a quarter, or by 0.04 × 10²¹ V/m² where it is small.", "Where the asymmetry is near 1, Vzz's sign and axis say little.", "The remaining notes are on the crystal's structure and ground state.", "Another structure of this formula, one from Alexandria in space group P2_1/m, lies 18 meV per atom below the crystal."]}, "run_times": {"this_property": ["Our DFT code, r²SCAN single point with electric field gradients, 2 runs (4 atoms): 34 s (4,200 k-points) and 57 s (11,172 k-points) on 16 vCPUs (AMD EPYC)."]}}